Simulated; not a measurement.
{"subject": "Diffusion of one Pd adatom at an A step (with a square microfacet) of Ru(0001)", "series": ["Adatoms at an A step (with a square microfacet) of Ru(0001), in which the adatom changes", "Pd adatoms at an A step (with a square microfacet) of metals' close-packed faces, in which the substrate's metal changes"], "substrate": "The cell has Ru₁₀₈ and one adatom, in 8.07 × 19.12 Å at 90°, and is 24.5 Å high. It was cut from the hcp crystal (a = 2.691 Å in PBEsol, and r²SCAN+rVV10's c/a of 1.577), with close-packed rows along x, and its lowest 54 atoms are held. The slab is the vicinal (1 0 -1 8) face, whose straight steps have no kinks and lie only four or five rows apart. The clean slab was relaxed in each semilocal method, also from one random shake, which found nothing lower by over 0.02 eV. No other reconstruction was tried, whatever the real face does.", "method": {"PBEsol": "Plane-wave PAW in the DFT code, with a cutoff of 420 eV (the middle of a smooth one), 4 × 2 k-points shifted off Γ, Gaussian smearing of 0.15 eV extrapolated to zero, and a dipole correction. Sites and saddles were run without spin, unless a test of each found a lower magnetic state. Each site and saddle is converged to 0.03 eV/Å on DFT's own forces, and each saddle's DFT curvature along its path is negative or nearly zero, unless a doubt says otherwise. Forces had an SCF tolerance of 1e-6 eV an atom, which is looser than the default. Each energy had the default, and the program's search for lower electronic states. In a magnetic slab that search keeps the order of the slab's moments.", "r²SCAN+rVV10": "Converged in the same way at its own lattice constant (+0.2%), with a cutoff of 450 eV. Its points began at PBEsol's, and it had no search of its own for other sites or paths.", "RPBE": "Converged in the same way at its own lattice constant (+1.6%), with a cutoff of 420 eV. Its points began at PBEsol's, and it had no search of its own for other sites or paths.", "search": "The learned potential PET-MAD-S v1.6.0 and then PET-OMAD-S v1.0.0, corrected to this case's 41 PBEsol points, proposed the structures. From 18 unlike places it found 7 sites and traced 4 paths between sites, and 3 exchanges with one surface atom, of which DFT followed the lowest if it came within about 0.6 eV of the hops. Every energy here is DFT's, but which sites a saddle joins, and the stability of each point in other directions, rest on that corrected potential.", "left_out": "The energies have no zero-point or thermal part, and no spin–orbit coupling. The cell is neutral, and the surface has no defects but those named."}, "known_errors": ["Against 5 measured barriers along steps, r²SCAN+rVV10's median error is 35% (0.27 eV), and against 10 measured Ehrlich–Schwoebel barriers it is 0.15 eV (120% of their mean size), with 0.68 eV the worst. PBEsol's are 39% and 136%, and RPBE's 30% and 98%. Always guessing the median measured value would err by 18% and 0.05 eV (44%), so both miss our marks. It was noticed afterwards that one measured descent probably counts from a trap at the step's brink. Counted so, r²SCAN+rVV10's median error falls to 0.10 eV (85%), which still misses. Real steps have kinks, at which descent can be easier. On flat faces, mostly of metals, r²SCAN+rVV10's barriers have a median error of 26% against 87 measurements, which misses our mark of 20%.", "Against 26 measured adsorption energies of metal atoms, nearly all on metals, r²SCAN+rVV10's median error is 26% (0.53 eV; always guessing the measured median gives 15%), and it binds too strongly in 21. That misses our mark of 10%.", "A harder search from other starts, begun on another potential, was made for 7 random cases of this sort (1 slower one had not ended, and may do worse). It changed none of 27 barriers by over 0.03 eV, and 1 more had a value in only one of the searches. Rearranged structures are only met by chance, and it met one over 0.1 eV below the usual search's lowest in none of those cases.", "In 4 random cases at steps, one more layer with a finer k-mesh and more vacuum changed barriers by a mean of 0.02 eV (4% of their mean size) and at most 0.05 eV, and adsorption energies by a mean of 0.01 eV (1% or less of their mean size) and at most 0.01 eV. It changed one case's Ehrlich–Schwoebel barriers by more, from +0.09 to -0.06 eV by a hop, and from -0.07 to -0.16 by exchange. Wider terraces weren't tried. "], "meanings": "An adsorption energy is from the clean slab and the free atom, and is negative where the atom binds. The terrace's hop runs along the step, between the first and second rows behind the edge's own. A barrier for descending counts from the lowest site at the brink, or from the terrace's if the brink has none. An Ehrlich–Schwoebel barrier is the descent's saddle less that of the terrace's hop. In an exchange the adatom takes the place of an atom of the edge, and pushes it out to the step's foot. Exchange on the terrace and along the foot isn't covered, though on some (100) faces it is the terrace's easier move.", "doubts": ["Some of these results are doubtful; see the notes after them."], "energies_eV": {"barrier for hopping on the terrace": {"PBEsol": 0.195, "r²SCAN+rVV10": 0.196, "RPBE": 0.155}, "barrier for hopping along the step's foot": {"PBEsol": 0.604, "r²SCAN+rVV10": 0.568, "RPBE": 0.477}, "barrier for descending by a hop": {"PBEsol": 0.714, "r²SCAN+rVV10": 0.7, "RPBE": 0.572}, "Ehrlich–Schwoebel barrier, by a hop": {"PBEsol": 0.468, "r²SCAN+rVV10": 0.491, "RPBE": 0.343}, "barrier for descending by exchange": {"PBEsol": 1.039, "r²SCAN+rVV10": 0.931, "RPBE": 0.992}, "Ehrlich–Schwoebel barrier, by exchange": {"PBEsol": 0.793, "r²SCAN+rVV10": 0.721, "RPBE": 0.764}, "energy at the step's foot, from the terrace": {"PBEsol": -1.025, "r²SCAN+rVV10": -0.981, "RPBE": -0.795}, "adsorption energy at the step's foot": {"PBEsol": -5.056, "r²SCAN+rVV10": -5.023, "RPBE": -3.788}}, "agreement_between_methods": ["The barrier for hopping along the step's foot spans 0.127 eV among these 3 methods, or 23% of their mean size.", "The adsorption energy at the step's foot spans 1.268 eV among these 3 methods, or 27% of their mean size.", "Of descent by a hop and descent by exchange, descent by a hop is lower in PBEsol, r²SCAN+rVV10 and RPBE.", "They agree on the sign of each energy that more than one of them gives."], "rates_per_second": {"about": "At 25, 100, 250 and 400 °C, for crossing one copy of that saddle from the site that its barrier counts from, by transition-state theory with no tunnelling or recrossing. Every method takes PBEsol's prefactors, which treat the adatom alone, on a held slab, as a quantum harmonic oscillator. The prefactors haven't been checked against measurements, and an error of 0.1 eV in a barrier changes a rate 49-fold at 25 °C and 5.6-fold at 400 °C.", "hopping on the terrace": {"prefactor": "2.1e12, 2.1e12, 2.1e12, 2.1e12 (from vibrations of 2.3, 2.4 and 5.1 THz at the site, and 2.6 and 5.2 THz across the saddle)", "note": "The barrier is under 3 kT from 400 °C in RPBE. The motion is then no longer by separate hops, and the rate is only a scale.", "PBEsol": "1.0e9, 4.8e9, 2.7e10, 7.1e10", "r²SCAN+rVV10": "1.0e9, 4.6e9, 2.7e10, 7.0e10", "RPBE": "4.9e9, 1.7e10, 6.6e10, 1.4e11", "fastest_over_slowest": "4.9, 3.6, 2.5, 2"}, "hopping along the step's foot": {"prefactor": "4.3e12, 4.3e12, 4.2e12, 4.2e12 (from vibrations of 2.9, 3.5 and 4.8 THz at the site, and 2.3 and 5.2 THz across the saddle)", "PBEsol": "2.6e2, 3.0e4, 6.4e6, 1.3e8", "r²SCAN+rVV10": "1.1e3, 9.1e4, 1.4e7, 2.4e8", "RPBE": "3.7e4, 1.5e6, 1.1e8, 1.1e9", "fastest_over_slowest": "1.4e2, 52, 17, 8.9"}, "descending by a hop": {"prefactor": "2.1e12, 2.1e12, 2.1e12, 2.1e12 (from vibrations of 2.0, 2.4 and 5.4 THz at the site, and 2.4 and 5.2 THz across the saddle)", "PBEsol": "1.8e0, 4.8e2, 2.8e5, 9.4e6", "r²SCAN+rVV10": "3.1e0, 7.4e2, 3.8e5, 1.2e7", "RPBE": "4.5e2, 3.9e4, 6.5e6, 1.1e8", "fastest_over_slowest": "2.5e2, 83, 23, 12"}, "descending by exchange": {"prefactor": "2.1e12, 2.1e12, 2.1e12, 2.1e12 (assumed to be that for hopping on the terrace, so these rates may be tenfold off or more)", "PBEsol": "5.6e-6, 1.9e-2, 2.0e2, 3.4e4", "r²SCAN+rVV10": "3.8e-4, 5.5e-1, 2.2e3, 2.2e5", "RPBE": "3.5e-5, 8.2e-2, 5.7e2, 7.7e4", "fastest_over_slowest": "67, 29, 11, 6.4"}}, "sites_and_saddles_in_PBEsol": {"terrace site": {"nearest_neighbours_A": "3 Ru at 2.55", "distance_beyond_the_edge's_row_A": -2.97, "height_over_the_edge's_row_A": 2.0, "most_displaced_atom_of_the_slab": "Ru, by 0.08 Å", "adatom's_Bader_charge_e": -0.17, "adatom's_Hirshfeld_moment_muB": 0.0, "change_in_the_work_function_eV": -0.19, "atoms_around_the_adatom_A": "Pd 0.00 0.00 0.00; Ru 0.00 -1.17 -2.26; Ru -1.41 1.23 -1.73; Ru 1.41 1.23 -1.73; Ru 0.00 3.37 -1.28; Ru -2.69 -1.11 -2.26; Ru 2.70 -1.11 -2.26; Ru 0.00 0.87 -3.93"}, "saddle on the terrace": {"energy_over_the_terrace_site_eV": 0.195, "nearest_neighbours_A": "1 Ru at 2.50, 1 Ru at 2.51, 1 Ru at 2.95", "distance_beyond_the_edge's_row_A": -3.45, "height_over_the_edge's_row_A": 2.09, "most_displaced_atom_of_the_slab": "Ru, by 0.07 Å", "adatom's_Bader_charge_e": -0.16, "adatom's_Hirshfeld_moment_muB": 0.0, "change_in_the_work_function_eV": -0.18, "adatom's_rough_share_of_the_motion_along_the_path": 0.97, "atoms_around_the_adatom_A": "Pd 0.00 0.00 0.00; Ru 0.82 -0.67 -2.26; Ru -0.59 1.71 -1.73; Ru -1.85 -0.62 -2.21; Ru 2.13 1.66 -1.72; Ru -0.53 -2.89 -2.75; Ru -3.25 1.68 -1.74; Ru 0.81 3.85 -1.27"}, "site at the brink": {"energy_over_the_terrace_site_eV": -0.051, "nearest_neighbours_A": "1 Ru at 2.54, 2 Ru at 2.57", "distance_beyond_the_edge's_row_A": -0.72, "height_over_the_edge's_row_A": 2.05, "most_displaced_atom_of_the_slab": "Ru, by 0.04 Å", "adatom's_Bader_charge_e": -0.19, "adatom's_Hirshfeld_moment_muB": 0.0, "change_in_the_work_function_eV": -0.16, "atoms_around_the_adatom_A": "Pd 0.00 0.00 0.00; Ru 0.00 -1.03 -2.33; Ru 1.34 1.20 -1.83; Ru -1.34 1.20 -1.83; Ru 2.70 -0.99 -2.30; Ru -2.70 -0.99 -2.30; Ru 0.00 0.96 -3.96"}, "saddle of the descent by a hop": {"energy_over_the_terrace_site_eV": 0.663, "nearest_neighbours_A": "2 Ru at 2.48", "distance_beyond_the_edge's_row_A": 0.99, "height_over_the_edge's_row_A": 1.86, "most_displaced_atom_of_the_slab": "Ru, by 0.03 Å", "adatom's_Bader_charge_e": -0.17, "adatom's_Hirshfeld_moment_muB": 0.0, "change_in_the_work_function_eV": -0.11, "adatom's_rough_share_of_the_motion_along_the_path": 0.97, "atoms_around_the_adatom_A": "Pd 0.00 0.00 0.00; Ru 1.35 -0.56 -2.00; Ru -1.35 -0.56 -2.00; Ru 0.00 -2.70 -2.50; Ru 1.35 1.55 -3.61; Ru -1.35 1.55 -3.61"}, "saddle of the descent by exchange": {"energy_over_the_terrace_site_eV": 0.987, "nearest_neighbours_A": "1 Ru at 2.44, 1 Ru at 2.53, 1 Ru at 2.74, 1 Ru at 2.76", "distance_beyond_the_edge's_row_A": -0.48, "height_over_the_edge's_row_A": 1.4, "most_displaced_atom_of_the_slab": "Ru, by 1.45 Å, with its neighbours 1 Ru at 2.34, 1 Ru at 2.37, 1 Pd at 2.44, 1 Ru at 2.71, 1 Ru at 2.81 Å", "adatom's_Bader_charge_e": -0.26, "adatom's_Hirshfeld_moment_muB": 0.0, "change_in_the_work_function_eV": -0.05, "adatom's_rough_share_of_the_motion_along_the_path": 0.35, "atoms_around_the_adatom_A": "Pd 0.00 0.00 0.00; Ru -1.10 1.94 -0.98; Ru 1.07 -1.48 -1.75; Ru 2.35 0.73 -1.21; Ru -1.67 -1.41 -1.69; Ru -3.14 0.75 -1.21; Ru 1.02 0.59 -3.37; Ru -1.63 0.60 -3.28; Ru -0.26 2.91 -2.93"}, "site at the step's foot": {"energy_over_the_terrace_site_eV": -1.025, "nearest_neighbours_A": "2 Ru at 2.60, 2 Ru at 2.68, 1 Ru at 2.74", "distance_beyond_the_edge's_row_A": 2.32, "height_over_the_edge's_row_A": 0.11, "most_displaced_atom_of_the_slab": "Ru, by 0.02 Å", "adatom's_Bader_charge_e": -0.21, "adatom's_Hirshfeld_moment_muB": 0.0, "change_in_the_work_function_eV": -0.03, "atoms_around_the_adatom_A": "Pd 0.00 0.00 0.00; Ru 1.37 -0.13 -2.21; Ru -1.37 -0.13 -2.21; Ru 1.34 -2.24 -0.61; Ru -1.34 -2.24 -0.61; Ru 0.00 2.11 -1.76; Ru 0.00 -2.44 -2.74; Ru 2.69 2.11 -1.76; Ru -2.69 2.11 -1.76"}, "saddle along the step's foot": {"energy_over_the_terrace_site_eV": -0.421, "nearest_neighbours_A": "1 Ru at 2.47, 1 Ru at 2.69, 2 Ru at 2.83", "distance_beyond_the_edge's_row_A": 2.75, "height_over_the_edge's_row_A": 0.14, "most_displaced_atom_of_the_slab": "Ru, by 0.09 Å", "adatom's_Bader_charge_e": -0.17, "adatom's_Hirshfeld_moment_muB": 0.0, "change_in_the_work_function_eV": -0.06, "adatom's_rough_share_of_the_motion_along_the_path": 0.98, "atoms_around_the_adatom_A": "Pd 0.00 0.00 0.00; Ru -0.01 -0.54 -2.41; Ru 0.00 -2.59 -0.75; Ru 1.33 1.66 -1.86; Ru -1.34 1.66 -1.86; Ru 2.68 -0.54 -2.33; Ru -2.69 -0.54 -2.33; Ru 2.69 -2.63 -0.73; Ru -2.70 -2.63 -0.73"}}, "clean_surface": {"work_function_eV": {"PBEsol": 4.84, "r²SCAN+rVV10": 4.81, "RPBE": 4.54}, "largest_Hirshfeld_moment_of_an_atom_muB": {"PBEsol": 0.0, "r²SCAN+rVV10": 1.0, "RPBE": 0.0}}, "free_atom": {"moment_muB": {"PBEsol": 0.0, "r²SCAN+rVV10": 0.0, "RPBE": 0.0}}, "notes_on_the_results": {"doubts": ["For the saddle of the descent by exchange, the program warned in r²SCAN+rVV10 that it couldn't confirm the electronic state as the lowest.", "The clean slab is magnetic in r²SCAN+rVV10 (up to 1.00 μB on an atom), but not in PBEsol and RPBE. That magnetism may be an error of the functional, which its values then carry."]}, "run_times": ["r²SCAN+rVV10 relaxation of a bulk metal in the DFT code (2 atoms): 12 s on 8 vCPUs (AMD EPYC).", "r²SCAN+rVV10 relaxation of a clean slab (108 atoms): 6,406 s on 16 vCPUs (AMD EPYC).", "PBEsol relaxation of a bulk metal in the DFT code (2 atoms): 8 s on 8 vCPUs (AMD EPYC).", "PBEsol relaxation of a clean slab, 2 runs (108 atoms): 129 to 625 s each on 16 vCPUs (AMD EPYC).", "search for sites and paths on the learned potential PET-MAD-S v1.6.0 (109 atoms): 362 s on 8 vCPUs (AMD EPYC).", "PBEsol single points that steer the search in the DFT code, 7 runs (109 atoms): 193 to 804 s each on 16 vCPUs (AMD EPYC, Intel Xeon).", "search for sites and paths on the learned potential PET-OMAD-S v1.0.0, corrected to the DFT points so far, 2 runs (109 atoms): 318 to 475 s each on 8 vCPUs (AMD EPYC).", "PBEsol points that settle a minimum, and its search for lower states, in the DFT code, 3 runs (109 atoms): 529 to 892 s each on 16 vCPUs (AMD EPYC, Intel Xeon).", "PBEsol points that settle a saddle, and its search for lower states, in the DFT code, 4 runs (109 atoms): 1,144 to 8,135 s each on 16 vCPUs (Intel Xeon).", "PBEsol single point of a clean slab, with the search for lower states, in the DFT code (108 atoms): 435 s on 16 vCPUs (AMD EPYC).", "PBEsol states of a free atom in the DFT code (1 atoms): 14 s on 8 vCPUs (AMD EPYC).", "PBEsol single points for the adatom's vibrations in the DFT code, 6 runs (109 atoms): 514 to 794 s each on 16 vCPUs (AMD EPYC 9755, Intel Xeon, Intel Xeon 6975P-C).", "r²SCAN+rVV10 single point of a clean slab, with the search for lower states, in the DFT code (108 atoms): 4,851 s on 16 vCPUs (AMD EPYC).", "r²SCAN+rVV10 states of a free atom in the DFT code (1 atoms): 108 s on 8 vCPUs (AMD EPYC).", "r²SCAN+rVV10 points that settle a minimum, and its search for lower states, in the DFT code, 3 runs (109 atoms): 3,007 to 4,188 s each on 32 vCPUs (AMD EPYC).", "r²SCAN+rVV10 points that settle a saddle, and its search for lower states, in the DFT code, 4 runs (109 atoms): 3,407 to 15,977 s each on 32 vCPUs (AMD EPYC, Intel Xeon).", "RPBE relaxation of a bulk metal in the DFT code (2 atoms): 8 s on 8 vCPUs (AMD EPYC).", "RPBE relaxation of a clean slab, 2 runs (108 atoms): 229 to 538 s each on 16 vCPUs (AMD EPYC).", "RPBE single point of a clean slab, with the search for lower states, in the DFT code (108 atoms): 675 s on 16 vCPUs (AMD EPYC).", "RPBE states of a free atom in the DFT code (1 atoms): 18 s on 8 vCPUs (AMD EPYC).", "RPBE points that settle a minimum, and its search for lower states, in the DFT code, 3 runs (109 atoms): 708 to 1,922 s each on 16 vCPUs (Intel Xeon).", "RPBE points that settle a saddle, and its search for lower states, in the DFT code, 4 runs (109 atoms): 840 to 1,152 s each on 16 vCPUs (AMD EPYC, Intel Xeon)."]}